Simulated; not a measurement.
{"formula": "Mn2Nb3VO12", "space_group": "Pc", "property": "effective masses", "method": {"name": "r²SCAN+U without spin–orbit coupling or phonons, as the bare bands' conductivity masses, averaged over each edge's carriers at 300 K", "program": "The DFT code and BoltzTraP2 26.3.1"}, "notes": ["A carrier's mass is the harmonic mean over directions.", "The distance to the next band is the least at one k-point, among the states within 0.1 eV of the edge.", "A density-of-states mass is that of one band with both spins which would hold as many carriers.", "The moments are held in their order, which a real crystal may have lost at 300 K. Another order, even of nearly the same energy, can halve or double a heavy mass.", "These masses can depend strongly on the U, and with the same U two codes differed by a quarter in one of our tests. Real carriers in such a crystal may hop as small polarons, which are left out.", "Coordinates of k are in the reciprocal axes of the conventional cell.", "The remaining notes are on the crystal's structure and ground state.", "In our tests on oxides of divalent Mn or Ni, the gap in r²SCAN with a U was mostly too narrow, by up to 1.8 eV.", "r²SCAN+U can choose the wrong magnetic order, or give one to a crystal that really has none."], "caution": "Some of these results are doubtful; see the notes after them.", "structure": {"cell": {"a": 5.746, "b": 5.011, "c": 15.339, "beta": 111.32}, "sites": [["Mn", "2a", 0, 0.0055, 0], ["Mn", "2a", 0.3647, 0.4969, 0.5016], ["Nb", "2a", 0.0193, 0.4957, 0.1628], ["Nb", "2a", 0.3366, 0.012, 0.8359], ["Nb", "2a", 0.7088, 0.486, 0.3356], ["V", "2a", 0.6589, 0.0053, 0.659], ["O", "2a", 0.055, 0.1654, 0.2447], ["O", "2a", 0.1388, 0.3534, 0.0789], ["O", "2a", 0.2193, 0.1593, 0.9194], ["O", "2a", 0.3113, 0.3419, 0.7543], ["O", "2a", 0.3962, 0.1439, 0.5878], ["O", "2a", 0.4898, 0.3068, 0.4009], ["O", "2a", 0.5726, 0.1511, 0.2509], ["O", "2a", 0.6737, 0.2954, 0.0995], ["O", "2a", 0.685, 0.1953, 0.9006], ["O", "2a", 0.7942, 0.3298, 0.7408], ["O", "2a", 0.8696, 0.1827, 0.5978], ["O", "2a", 0.9917, 0.339, 0.418]], "relaxed_in": "r²SCAN+U (U = 1.7 eV on Mn and 1 eV on V)", "starting_structure": "a calculated one from the Open Quantum Materials Database"}, "values": {"electron_mass_mₑ": 18, "electron_masses_by_direction_mₑ": {"at 25° from a": 13, "along b": 18, "at 24° from [101]": 32}, "electron_density_of_states_mass_mₑ": 11, "effective_density_of_conduction_states_at_300_K_per_cm3": 8.8e+20, "conduction_bottom_at": "near k = (0.48, 0.21, −0.02)", "distance_to_the_next_conduction_band_of_its_spin_eV": 0.0, "distance_to_the_conduction_bottom_of_the_other_spin_eV": 0.31, "hole_mass_mₑ": 8.6, "hole_masses_by_direction_mₑ": {"at 3° from [10−1]": 6.8, "along b": 7.2, "at 20° from the normal to the bc plane": 16}, "hole_density_of_states_mass_mₑ": 7.4, "effective_density_of_valence_states_at_300_K_per_cm3": 5e+20, "valence_top_at": "near k = (0.29, 0.38, −0.33)", "distance_to_the_next_valence_band_of_its_spin_eV": 0.0, "distance_to_the_valence_top_of_the_other_spin_eV": 1.49}, "ground_state": {"method": "r²SCAN+U", "program": "dft", "energy_above_hull_meV_per_atom": 10, "magnetic_order": "ferromagnetic", "kind_of_order_is_decided_in_this_method": false}, "notes_on_the_results": {"notes": ["The remaining notes are on the crystal's structure and ground state.", "The magnetic order is undecided, since the lowest states are too close to rank with confidence.", "The gap depends on the order: in r²SCAN+U and on the same k-points, another state, with opposed spins and no net moment, has a gap that is 0.07 eV wider."], "on_the_method": {"known_error": "We have no test on magnets or on bands as narrow as its electrons' and holes', whose masses depend strongly on the functional and the U, and whose real carriers often hop as small polarons."}}, "run_times": {"this_property": ["r²SCAN+U single point with band energies, 9 runs (36 atoms, 96 k-points, spin-polarised): from 75 s (bands at 2 k-points) to 7.8 min (bands at 160 k-points) on 16 vCPUs (Intel Xeon), summing to 35 min.", "BoltzTraP2, band interpolation and Boltzmann transport (36 atoms, 13 bands, 357 irreducible k-points): 6 s on 4 vCPUs (AMD EPYC).", "Together these used 9.4 vCPU-hours."]}}